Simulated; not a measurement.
{"formula": "LiTlUBr6", "space_group": "P-31c", "property": "orbital make-up of the electronic states", "method": {"name": "r²SCAN+U (U = 1 eV on uranium), with Löwdin's projections of the states", "program": "dft", "known_error": "We haven't tested it with a U on an f shell, and without a U another choice of orbitals often changes a share by 10 to 60% of itself, and typically moves a centre by 0.1 eV, or by 0.3 for an early metal's d and 0.7 for a metal's p."}, "notes": ["The DFT code projects the states on free atoms' orbitals, made orthogonal by Löwdin's method, and our own script averages over energy, so counts and shares are approximate.", "A shell's centre is the mean energy of the middle 80% of its filled states, over all its element's atoms, and its marks are the means around their 10% and 90% points. Its count includes its share of the bonds, so a formally empty shell has one too.", "Energies are from the valence-band top, and states are counted down to −12 eV, or −17 for Tl 6s, Tl 6p, U 6d and Br 4p. A shell may have gaps between its marks, so its centre is a mean and needn't be a level. Weight in a distant band can pull a mark far out, and the centre too.", "The U lowers the filled states of the shell that it acts on and raises the empty ones, so these figures depend on its size.", "In reality the 5f states of U are much changed by spin–orbit coupling and by correlation, which are left out, so their figures are only a rough guide.", "The shares of the highest filled and the lowest empty state are means over any states that are degenerate with them. Those within 0.3 eV can differ, since a flatter band nearby can outweigh that state.", "The rest of the states lies in shells that aren't named, such as most elements' outer s, or in no orbital, as between the atoms. Most metals' empty p shells aren't projected on, so their neighbours' counts and shares take in part of that weight.", "The d shell of U is wide enough to take in part of the neighbours' states, so its weight in the filled states can be too high.", "These states are calculated without spin–orbit coupling, which would split Br 4p and Tl 6p.", "The remaining notes are on the crystal's structure and ground state.", "The ground state's moments on uranium are the spins alone, without the orbital moments that spin–orbit coupling brings. The real moments on uranium, and their order, may be quite different, or they may vanish.", "In our tests on UO₂, CeO₂ and CeF₃, the gap in r²SCAN+U was about 1 to 3 eV too narrow (against the measured gaps in Chen and Kaltsoyannis, J. Phys. Chem. C 126, 11426, 2022; Lukens et al., Chemical Science, 2023; and Itoh et al., Journal of Luminescence, 2009).", "With spin–orbit coupling a gap in r²SCAN+U is usually too narrow, so it needn't be nearer the real one than the gap without.", "r²SCAN+U can choose the wrong magnetic order, or give one to a crystal that really has none."], "caution": "The crystal's structure or ground state is in some doubt; see the notes after the results.", "values": {"filled_shells": {"Tl 6s": {"electrons_per_atom": 2.0, "centre_eV": -3.7, "lower_mark_eV": -4.7, "upper_mark_eV": -0.8}, "Tl 6p": {"electrons_per_atom": 0.7, "centre_eV": null, "lower_mark_eV": null, "upper_mark_eV": -1.5}, "U 6d": {"electrons_per_atom": 2.2, "centre_eV": null, "lower_mark_eV": null, "upper_mark_eV": -1.8}, "U 5f": {"electrons_per_atom": 2.8, "centre_eV": -0.85, "lower_mark_eV": -2.0, "upper_mark_eV": -0.2}, "Br 4p": {"electrons_per_atom": 5.3, "centre_eV": -1.99, "lower_mark_eV": -3.1, "upper_mark_eV": -1.1}}, "shares_within_0.3_eV_of_the_valence_band_top_percent": {"U 5f": 70, "Br 4p": 26, "Tl 6s": 2, "the rest": 1}, "shares_within_0.3_eV_of_the_conduction_band_bottom_percent": {"U 5f": 85, "Br 4p": 13, "Tl 6p": 1, "the rest": 1}, "shares_of_the_highest_filled_state_percent": {"Br 4p": 46, "U 5f": 41, "Tl 6s": 13, "the rest": 1}, "shares_of_the_lowest_empty_state_percent": {"U 5f": 88, "Br 4p": 9, "Tl 6p": 1, "the rest": 2}, "other_spins_edge_below_the_valence_band_top_eV": 0.41, "other_spins_edge_above_the_conduction_band_bottom_eV": 1.02, "top_and_bottom_have_opposite_spins": false}, "structure": {"cell": {"a": 7.151, "c": 14.525}, "sites": [["Li", "2c", "1/3", "2/3", 0.25], ["Tl", "2b", 0, 0, 0], ["U", "2d", "2/3", "1/3", 0.25], ["Br", "12i", -0.002, 0.3668, 0.6388]], "relaxed_in": "r²SCAN+U (U = 1 eV on uranium)", "starting_structure": "a calculated one from the Alexandria database"}, "ground_state": {"method": "r²SCAN+U", "program": "dft", "energy_above_hull_meV_per_atom": 16, "magnetic_order": "ferromagnetic", "kind_of_order_is_decided_in_this_method": false}, "notes_on_the_results": {"notes": ["Part of Tl 6p lies far down, among the s bands, which pull its lower mark down to −14.1 eV, and can pull its centre too, which comes out at −4.35 eV, so neither is given as a value.", "Part of U 6d lies far down, among the s bands, which pull its lower mark down to −14.2 eV, and can pull its centre too, which comes out at −4.24 eV, so neither is given as a value.", "The remaining notes are on the crystal's structure and ground state.", "The magnetic order is undecided, since the lowest states are too close to rank with confidence. The spins lie 7.2 Å or more apart and hardly couple, so they would be paramagnetic at all but the lowest temperatures.", "The gap depends on the order: in r²SCAN+U and on the same k-points, another state, with opposed spins and no net moment, has a gap that is 0.10 eV wider.", "The electrons with a U may settle in several states, and this is the lowest that a search found in this cell."]}, "run_times": {"this_property": ["r²SCAN+U single point with density of states (18 atoms, 48 k-points, 324-point k-mesh for the density of states, spin-polarised): 81 s on 16 vCPUs (AMD EPYC)."]}}